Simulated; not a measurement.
{"formula": "WO3", "space_group": "Pm-3m", "property": "dielectric response", "method": {"name": "r²SCAN perturbation theory, at 0 K", "program": "dft", "known_error": "In our tests against measurements, in r²SCAN, electronic permittivities over 5, in transition metals' compounds, were typically 16% too high (12 crystals)."}, "notes": ["In our tests on crystals that have gaps under 1.5 eV and no Pb or Bi, the electronic permittivity was up to 40% off.", "The indices and the reflectance, at normal incidence, hold well below the gap and above the vibrations, and the polarisability is by Clausius and Mossotti's relation.", "Tensors have x along a and y in the plane of a and b, and a Born tensor is that of the atom at its site's listed position, with a row for each direction of the field.", "The listed frequencies are harmonic, at Γ and transverse, with each degenerate set given once, and a negative one is imaginary. Stability away from Γ wasn't calculated.", "The values leave out spin–orbit coupling.", "The remaining notes are on the crystal's structure and ground state.", "With spin–orbit coupling a gap in r²SCAN is usually too narrow, so it needn't be nearer the real one than the gap without."], "caution": "The crystal's structure or ground state is in some doubt; see the notes after the results.", "structure": {"cell": {"a": 3.796}, "sites": [["W", "1a", 0, 0, 0], ["O", "3d", 0.5, 0, 0]], "relaxed_in": "r²SCAN", "starting_structure": "a calculated one from the Materials Project"}, "values": {"static_permittivity": null, "electronic_permittivity": 7.83, "ionic_permittivity": null, "refractive_index": 2.8, "principal_refractive_indices": [2.799, 2.799, 2.799], "birefringence": 0.0, "reflectance_below_the_gap": 0.224, "electronic_polarisability_Å3_per_formula_unit": 9.08, "static_permittivity_tensor": null, "electronic_permittivity_tensor": [[7.83, 0, 0], [0, 7.83, 0], [0, 0, 7.83]], "born_charges_e": [{"site": "W", "mean": 12.82}, {"site": "O", "mean": -4.27, "tensor": [[-9.43, 0, 0], [0, -1.7, 0], [0, 0, -1.7]]}], "infrared_active_frequencies_cm-1": [-306, 575], "permittivity_that_each_adds": null, "other_optical_frequencies_cm-1": [234], "highest_polar_longitudinal_frequency_cm-1": 929}, "measured": ["Measured on WO3 (P21/c): electronic permittivity 5 (300 K).", "Measured on WO3 (P21/c): refractive index 2.3.", "Measured on WO3 (P21/c): refractive index 2.5 (single crystal, 298 K, mean of principal indices, modified Chaulnes method).", "Measured on WO3 (P21/c): size of the birefringence 0.42 (single crystal, 298 K, maximum birefringence, modified Chaulnes method)."], "ground_state": {"method": "r²SCAN", "program": "dft", "energy_above_hull_meV_per_atom": 45, "magnetic_order": "none"}, "notes_on_the_results": {"notes": ["The static permittivity is too unsure to count as a result. A vibration at Γ is imaginary, at 306i cm⁻¹, so in r²SCAN the crystal would distort, unless zero-point motion or heat holds it. The ions' response holds only at a minimum. Moving the atoms along the vibration at 306i cm⁻¹ would lower the space group to P4mm, R3m or Amm2, or further, depending on how its components are combined. From the electrons and the real vibrations alone, the static permittivity would be 13.0.", "The lowest optical vibration's kinetic energy is 79% O and 21% W, and the highest one's 100% O.", "The structure's symmetry forbids piezoelectricity.", "The remaining notes are on the crystal's structure and ground state.", "The crystal lies 45 meV per atom above another structure of this formula, a measured one (COD 2106293) in space group P-1.", "At its size, the gap in r²SCAN is typically 20 to 40% too narrow, by our tests, and can be under half the real one."]}, "run_times": {"this_property": ["r²SCAN DFPT Γ-point phonons, permittivity and Born charges with their ground state (4 atoms, 256 k-points, 256-point k-mesh for the density and further k-points of its own for the field's response): 15 s on 4 vCPUs (AMD EPYC)."]}}